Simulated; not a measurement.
{"formula": "BaRh2Zn", "space_group": "Pmmn", "property": "relaxed structure and formation energy", "method": {"name": "r²SCAN", "program": "dft", "known_error": "On alloys and other crystals with few anions or none in our tests, it missed measured formation enthalpies by 0.05 eV per atom and volumes by 1.5% on average. Its competing phases and elements may have used any of our builds. Put on one zero, their energies agreed within 0.13 meV per atom in nine of ten, but about one magnetic run in fifty ended in another state."}, "notes": ["A learned potential took the relaxation's first steps, and DFT finished it. No distortion of lower symmetry was looked for, except any that an order of spins or orbitals brings, so the crystal may be unstable against one.", "The hull is built from a list of measured and predicted phases of these elements, in the same method. Most of those were relaxed by a learned potential and then loosely by DFT, which in a few left the potential's cell as it was.", "In our tests the cohesive energies of 22 transition metals missed by 0.4 eV per atom on average, and a compound carries its elements' errors in proportion.", "The states at the Fermi level are averaged over about 0.1 eV.", "The formation energy is relative to bcc Ba, fcc Rh and hcp Zn."], "caution": "Some of these results are doubtful; see the notes after them.", "values": {"formation_energy_eV_per_atom": -0.306, "energy_above_hull_meV_per_atom": 50, "cohesive_energy_eV_per_atom": 3.9, "band_gap_eV": 0.0, "states_at_fermi_level_per_eV_per_atom": 0.83, "unenhanced_sommerfeld_coefficient_mJ_per_K2_per_mol_of_atoms": 1.95, "density_g_per_cm3": 7.15, "volume_Å3_per_atom": 23.73, "magnetic_order": "ferromagnetic", "kind_of_order_is_decided_in_this_method": false, "net_moment_μB_per_formula_unit": 0.32, "dimensions_of_bonding": 3, "is_polar": false, "nearest_neighbours_Å": {"Rh–Zn": 2.54, "Ba–Rh": 3.02}, "neighbours": {"Ba": "8 Rh (2 at 3.02, 2 at 3.34 and 4 at 3.81 Å) and 4 Zn (2 at 3.60 and 2 at 3.70 Å)", "Rh": "3 Zn (1 at 2.54 and 2 at 2.57 Å), 3 Rh (2 at 2.58 and 1 at 2.61 Å) and 4 Ba (1 at 3.02, 1 at 3.34 and 2 at 3.81 Å)", "Zn": "6 Rh (2 at 2.54 and 4 at 2.57 Å) and 4 Ba (2 at 3.60 and 2 at 3.70 Å)"}, "lowest_mixture_of_other_formulas": [{"formula": "Ba2Rh3", "space_group": "Cmce", "share_of_atoms": 0.417, "formation_energy_eV_per_atom": -0.202, "structure_is_from": "OQMD"}, {"formula": "Ba3Rh4Zn4", "space_group": "I-43m", "share_of_atoms": 0.306, "formation_energy_eV_per_atom": -0.416, "structure_is_from": "OQMD"}, {"formula": "RhZn", "space_group": "Pm-3m", "share_of_atoms": 0.278, "formation_energy_eV_per_atom": -0.436, "structure_is_from": "the Materials Project"}], "energy_above_that_mixture_meV_per_atom": 26}, "structure": {"origin_choice": 2, "cell": {"a": 4.433, "b": 7.384, "c": 5.8}, "sites": [["Ba", "2a", 0.25, 0.25, 0.0953], ["Rh", "4e", 0.25, 0.0734, 0.5654], ["Zn", "2b", 0.25, 0.75, 0.4157]], "relaxed_in": "r²SCAN", "before_relaxation": {"source": "a calculated one from the Alexandria database", "space_group": "Pmmn", "origin_choice": 2, "cell": {"a": 4.47, "b": 7.393, "c": 5.89}, "sites": [["Ba", "2a", 0.25, 0.25, 0.1013], ["Rh", "4e", 0.25, 0.0709, 0.5739], ["Zn", "2b", 0.25, 0.75, 0.4043]]}}, "notes_on_the_results": {"notes": ["Another state ties with parallel spins, which are shown by convention.", "The crystal lies 50 meV per atom above another structure of this formula, one from Alexandria in space group R-3m. That structure has a formation energy of −0.356 eV per atom and 23.5 Å³ per atom, and is listed with 4 atoms in its primitive cell. On its own mesh of k-points, that structure's gap is zero in r²SCAN.", "The magnetic order is undecided, since the lowest states are too close to rank with confidence. DFT often gives a metal weak moments that the real one lacks, so this one's may not be real."]}, "run_times": {"relaxation_and_ground_state": ["The learned potential PET-MAD, first guess at the structure, which DFT may not use (8 atoms): 13 s on 4 vCPUs (AMD EPYC).", "r²SCAN single point, 13 runs (8 atoms): from 8 s (168 k-points, light settings) to 24 s (168 k-points, spin-polarised, light settings) on 4 vCPUs (AMD EPYC), summing to 3.6 min.", "r²SCAN single point, 14 runs (spin-polarised): from 11 s (16 atoms, 96 k-points, light settings) to 30 s (16 atoms, 240 k-points) on 16 vCPUs (Intel Xeon), summing to 4.3 min.", "r²SCAN relaxation, 2 runs (8 atoms): 14 s (480 k-points, 5 steps) and 25 s (200 k-points, spin-polarised, 6 steps) on 16 vCPUs (Intel Xeon).", "r²SCAN single point with band energies (8 atoms, 480 k-points, bands at 212 k-points, spin-polarised): 37 s on 16 vCPUs (Intel Xeon).", "Together these used 1.8 vCPU-hours."]}}